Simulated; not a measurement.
{"formula": "ZnRhF6", "space_group": "R-3", "property": "surface energy and band edges", "of": {"face": "(1 0 -1 1)", "termination": "half a plane of Zn, with F at 0.47 Å beneath it as cut"}, "method": {"name": "r²SCAN on a slab, with HSE06 for the band edges that are marked so", "program": "dft", "known_error": "Magnets with a gap are untested, and on ten faces of other crystals ionisation energies were on average 0.8 eV too low in r²SCAN and 0.4 eV off in HSE06, and up to 1.7 and 1.1 too low."}, "notes": ["The slab was started in the crystal's magnetic order, and no other was tried at the face.", "The moments are sizes, for each element's outermost atoms, however deep those lie. Each is within a sphere whose radius is about 0.4 of its atom's shortest bond, so a change in that bond at the face changes the value by that alone.", "The cut leaves half of one plane on each side, and a face that ends in a whole plane can have very different values.", "The cut breaks 12.6 Zn–F (2.02 Å) bonds per nm², for the two new faces together.", "The slab's atoms weren't shaken in DFT, so any distortion that orders the orbitals at the face may have been missed. In our tests with a U on six faces whose ions have a choice of orbitals, shaking lowered two surface energies, by 12 and 23%.", "The slab is bare and stoichiometric. A learned potential (PET-OMat) chose its cut and starting positions, from which r²SCAN relaxed it, with its middle held. A reconstruction may have been missed.", "The remaining notes are on the crystal's structure and ground state.", "r²SCAN can choose the wrong magnetic order, or give one to a crystal that really has none."], "caution": "Some of these results are doubtful; see the notes after them.", "values": {"surface_energy_J_per_m2": 0.55, "ionisation_energy_eV": 8.14, "electron_affinity_eV": 7.78, "ionisation_energy_hse06_eV": 10.02, "electron_affinity_hse06_eV": 7.83, "gap_at_face_eV": 0.35, "tensile_surface_stress_averaged_over_directions_N_per_m": -0.9, "outer_atoms_move_out_from_slab_middle_A": {"Zn": -1.31}, "moment_within_spheres_of_topmost_atoms_μB": {"Rh": 0.53}, "their_moment_within_spheres_in_the_crystal_μB": {"Rh": 0.58}}, "structure": {"cell": {"a": 4.978, "c": 13.664}, "sites": [["Zn", "3a", 0, 0, 0], ["Rh", "3b", 0, 0, 0.5], ["F", "18f", 0.0118, 0.3628, 0.2486]], "relaxed_in": "r²SCAN", "starting_structure": "a calculated one from the Materials Project", "slab": {"atoms": 80, "thickness_A": 20.6, "surface_cell": {"a": 5.39, "b": 8.86, "gamma": 95.1}}}, "ground_state": {"method": "r²SCAN", "program": "dft", "energy_above_hull_meV_per_atom": 0, "magnetic_order": "ferromagnetic", "kind_of_order_is_decided_in_this_method": false}, "notes_on_the_results": {"notes": ["Relaxing forms new Zn–F bonds of 2.00 Å in place of severed ones.", "It moves Zn atoms by up to 1.4 Å, so the values are of a face that has rearranged, and may no longer end as it was cut.", "HSE06 changes the step in potential across the face by 0.5 eV, far more than usual, so its band edges are less sure.", "Another cut of this face, which the learned potential puts about as low or lower, wasn't calculated to the end or failed a check.", "The remaining notes are on the crystal's structure and ground state.", "The magnetic order is undecided, since the lowest states are too close to rank with confidence.", "The gap depends on the order: in r²SCAN and on the same k-points, another state, with opposed spins and no net moment, has a gap that is 0.06 eV wider.", "Without a U, the gap in r²SCAN of a compound with moments on an open d shell can be several times too narrow.", "The ground state leaves out spin–orbit coupling, which is strong on Rh, and can change or remove the moments, and with them the order and any gap."]}, "run_times": {"this_property": ["The learned potential PET-OMat, first guess at the structure, which DFT may not use (8 atoms): 10 s on 4 vCPUs (Intel Xeon).", "The learned potential PET-OMat, screening and relaxations of candidate slabs, 3 runs (at most 96 atoms): from 91 s (1 face) to 8.9 min (14 faces) on 16 vCPUs, summing to 13 min.", "r²SCAN relaxation in a fixed cell, 14 runs (spin-polarised, cell with vacuum): from 24 s (24 atoms, 25 k-points, 7 steps) to 6.3 min (80 atoms, 40 k-points, 5 steps) on 16 vCPUs, summing to 32 min.", "r²SCAN single point, 22 runs (spin-polarised): from 13 s (24 atoms, 25 k-points, cell with vacuum) to 11 min (80 atoms, 77 k-points, cell with vacuum) on 16 vCPUs (AMD EPYC), summing to 66 min.", "r²SCAN single point, 2 runs (8 atoms, spin-polarised): 18 s (288 k-points) and 21 s (324 k-points) on 4 vCPUs (AMD EPYC).", "r²SCAN single point with band energies, 3 runs (spin-polarised, cell with vacuum): from 3.7 min (40 atoms, 121 k-points, bands at 38 k-points) to 10 min (80 atoms, 77 k-points, bands at 29 k-points) on 16 vCPUs, summing to 24 min.", "r²SCAN single point with band energies, 2 runs (8 atoms, bands at 1 k-point, spin-polarised): 8 s (81 k-points) and 10 s (6×6×6 k-mesh) on 4 vCPUs (AMD EPYC).", "HSE06 single point with band energies (8 atoms, 81 k-points, bands at 2 k-points, spin-polarised): 33 s on 16 vCPUs (AMD EPYC).", "HSE06 single point, 3 runs (spin-polarised, cell with vacuum): from 37 min (24 atoms, 20 k-points) to 3.2 h (48 atoms, 12 k-points) on 16 vCPUs (AMD EPYC), summing to 5.3 h.", "HSE06 single point, unfinished (48 atoms, 15 k-points, spin-polarised, cell with vacuum): 5.6 h on 16 vCPUs (AMD EPYC).", "Together these used 211 vCPU-hours.", "These runs were for 5 cuts of its faces together."]}}